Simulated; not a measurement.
{"formula": "MnVF4", "space_group": "P2_1/c", "property": "phonon spectrum", "method": {"name": "harmonic phonons by finite displacements in r²SCAN+U", "program": "The DFT code for the forces and phonopy 4.13 for the interpolation, with our own scripts for the force constants and sums", "known_error": "In our tests of r²SCAN on magnetic insulators, mostly with a U, the highest optical frequency at Γ, without any longitudinal shift, was typically 1% from the measured one and at worst 35% (17 crystals), and the entropy, which lacks the spins' part, up to 22% too low (4)."}, "notes": ["The force constants are from frozen waves at 8 distinct wavevectors, on a superlattice that is at least 9 Å across.", "The LO–TO splitting is from Born charges and ε∞ found by perturbation theory with PBEsol+U, on the crystal as relaxed in PBEsol+U, with a U of 3.9 eV on Mn and 2.4 eV on V, so the longitudinal modes and the highest frequency are less sure than the rest.", "The optical frequencies at Γ are without the shift of the longitudinal modes.", "On a superlattice under 10 Å across the displacements may be off by 5% or more, since it has few of the long waves on which they rest.", "The sums over the modes are given whether or not the crystal survives to each temperature, and leave out anharmonicity, thermal expansion and the spins' part.", "An instability between the calculated wavevectors could be missed, as could a weak one to a uniform strain.", "The Debye temperature is that of a Debye spectrum with the same mean frequency, and can lie far from the usual one, which rests on the sound waves.", "The dispersion's lines are in the reciprocal axes of the conventional cell, and run from Γ up to the wave that doubles the primitive cell. A point with * is interpolated, which is least sure for the lowest branches, and can make a real mode imaginary. At ζ = 0 the longitudinal modes have their shift for that direction. On a superlattice under 10 Å across, a low mode with * can be off by half or more, as one was in our test of HfVGe.", "Wavevectors q are in the reciprocal axes of the conventional cell.", "The remaining notes are on the crystal's structure and ground state.", "In our tests on five chlorides and bromides, the gap in r²SCAN with a U was up to 1.5 eV too narrow. We have tested no fluoride, whose gap may be several eV too narrow.", "r²SCAN+U can choose the wrong magnetic order, or give one to a crystal that really has none."], "caution": "The crystal's structure or ground state is in some doubt; see the notes after the results.", "structure": {"cell": {"a": 5.859, "b": 4.841, "c": 5.847, "beta": 111.51}, "sites": [["Mn", "2a", 0, 0, 0], ["V", "2d", 0.5, 0, 0.5], ["F", "4e", 0.1548, 0.1887, 0.3526], ["F", "4e", 0.35, 0.6981, 0.6577]], "relaxed_in": "r²SCAN+U (U = 1.7 eV on Mn and 1 eV on V)", "starting_structure": "a calculated one from the Alexandria database"}, "values": {"has_imaginary_modes": false, "highest_frequency_cm-1": 524, "optical_frequencies_at_gamma_cm-1": [54, 112, 113, 135, 146, 147, 149, 155, 168, 172, 200, 202, 210, 269, 269, 274, 278, 296, 311, 315, 327, 330, 330, 374, 376, 398, 410, 410, 414, 416, 442, 443, 486], "highest_longitudinal_frequency_at_gamma_cm-1": 524, "frequencies_at_zone_boundary_cm-1": {"q = (1/2, 1/2, 1/2)": [68, 68, 98, 98, 113, 113, 132, 132, 146, 146, 157, 157, 174, 174, 180, 180, 272, 272, 298, 298, 311, 311, 325, 325, 337, 337, 374, 374, 413, 413, 415, 415, 443, 443, 467, 467], "q = (1/2, 0, 0)": [74, 84, 90, 95, 98, 126, 133, 154, 161, 167, 176, 185, 189, 199, 200, 217, 222, 243, 247, 267, 288, 305, 307, 308, 352, 359, 360, 374, 385, 416, 421, 434, 464, 473, 474, 496], "q = (0, 1/2, 0)": [78, 78, 91, 91, 106, 106, 149, 149, 156, 156, 174, 174, 191, 191, 213, 213, 252, 252, 267, 267, 288, 288, 322, 322, 329, 329, 372, 372, 389, 389, 411, 411, 457, 457, 508, 508], "q = (0, 0, 1/2)": [81, 81, 96, 96, 110, 110, 147, 147, 176, 176, 178, 178, 187, 187, 206, 206, 230, 230, 258, 258, 296, 296, 317, 317, 347, 347, 358, 358, 408, 408, 428, 428, 464, 464, 491, 491], "q = (0, 1/2, 1/2)": [88, 88, 118, 118, 118, 118, 132, 132, 142, 142, 173, 173, 187, 187, 203, 203, 248, 248, 273, 273, 304, 304, 309, 309, 348, 348, 372, 372, 390, 390, 424, 424, 469, 469, 470, 470], "q = (1/2, 0, 1/2)": [91, 91, 104, 104, 128, 128, 149, 149, 158, 158, 167, 167, 175, 175, 197, 197, 253, 253, 271, 271, 290, 290, 318, 318, 349, 349, 360, 360, 390, 390, 412, 412, 464, 464, 508, 508], "q = (1/2, 1/2, 0)": [101, 101, 108, 108, 120, 120, 127, 127, 152, 152, 164, 164, 190, 190, 202, 202, 253, 253, 267, 267, 297, 297, 319, 319, 339, 339, 361, 361, 412, 412, 419, 419, 463, 463, 477, 477]}, "dispersion_cm-1": {"(ζ, 0, 0)": {"ζ = 0": [0, 0, 0, 54, 113, 113, 135, 146, 147, 149, 156, 170, 172, 203, 204, 210, 269, 269, 274, 279, 310, 311, 315, 330, 330, 337, 373, 395, 398, 410, 414, 416, 442, 443, 486, 512], "ζ = 1/4*": [42, 51, 71, 98, 109, 121, 133, 134, 147, 156, 159, 179, 192, 196, 201, 206, 261, 262, 270, 276, 280, 299, 314, 322, 342, 344, 371, 378, 398, 413, 416, 438, 442, 455, 484, 506], "ζ = 1/2": [74, 84, 90, 95, 98, 126, 133, 154, 161, 167, 176, 185, 189, 199, 200, 217, 222, 243, 247, 267, 288, 305, 307, 308, 352, 359, 360, 374, 385, 416, 421, 434, 464, 473, 474, 496]}, "(0, ζ, 0)": {"ζ = 0": [0, 0, 0, 54, 112, 115, 135, 146, 147, 155, 166, 168, 173, 200, 210, 211, 269, 269, 275, 278, 296, 311, 315, 327, 330, 334, 375, 376, 398, 410, 414, 416, 438, 443, 486, 524], "ζ = 1/4*": [47, 73, 77, 87, 95, 98, 124, 149, 150, 158, 175, 179, 181, 195, 204, 212, 262, 267, 272, 275, 292, 294, 320, 323, 331, 332, 372, 374, 397, 398, 407, 413, 450, 452, 493, 520], "ζ = 1/2": [78, 78, 91, 91, 106, 106, 149, 149, 156, 156, 174, 174, 191, 191, 213, 213, 252, 252, 267, 267, 288, 288, 322, 322, 329, 329, 372, 372, 389, 389, 411, 411, 457, 457, 508, 508]}, "(0, 0, ζ)": {"ζ = 0": [0, 0, 0, 54, 113, 113, 135, 146, 147, 149, 162, 168, 172, 201, 203, 210, 269, 269, 274, 278, 301, 311, 315, 330, 330, 345, 373, 398, 398, 410, 414, 416, 434, 442, 486, 517], "ζ = 1/4*": [44, 52, 76, 97, 108, 123, 133, 134, 150, 158, 166, 177, 180, 198, 202, 205, 258, 260, 273, 275, 288, 289, 323, 324, 337, 342, 363, 378, 408, 411, 414, 438, 443, 449, 485, 510], "ζ = 1/2": [81, 81, 96, 96, 110, 110, 147, 147, 176, 176, 178, 178, 187, 187, 206, 206, 230, 230, 258, 258, 296, 296, 317, 317, 347, 347, 358, 358, 408, 408, 428, 428, 464, 464, 491, 491]}}, "density_of_states": {"bin_width_cm-1": 40, "percent_of_modes": [0, 3, 11, 13, 13, 5, 9, 10, 9, 7, 9, 7, 4, 0]}, "mean_frequency_cm-1": 264, "mean_frequency_by_element_cm-1": {"Mn": 202, "V": 259, "F": 281}, "debye_temperature_of_the_mean_frequency_K": 507, "widest_gap_cm-1": 0, "zero_point_energy_meV_per_atom": 49.1, "vibrational_free_energy_meV_per_atom": {"50 K": 49, "100 K": 47, "200 K": 35, "298 K": 14, "600 K": -89, "1000 K": -283}, "vibrational_entropy_J_per_K_mol_atoms": {"50 K": 1.6, "100 K": 6.3, "200 K": 16.2, "298 K": 24.2, "600 K": 40.2, "1000 K": 52.7}, "isochoric_heat_capacity_J_per_K_mol_atoms": {"50 K": 3.8, "100 K": 10.3, "200 K": 18.3, "298 K": 21.4, "600 K": 24.0, "1000 K": 24.6}, "isochoric_specific_heat_at_298_K_J_per_g_K": 0.706, "mean_on_site_force_constant_N_per_m": {"Mn": 164, "V": 246, "F": 107}, "rms_displacement_along_one_axis_at_298_K_Å": {"Mn": 0.091, "V": 0.081, "F": 0.115}, "rms_displacement_along_one_axis_at_0_K_Å": {"Mn": 0.045, "V": 0.042, "F": 0.065}, "rms_displacement_by_axis_at_298_K_Å": {"Mn": {"a": 0.091, "b": 0.096, "c": 0.092}, "V": {"a": 0.081, "b": 0.084, "c": 0.081}, "F": {"a": 0.115, "b": 0.123, "c": 0.115}}}, "ground_state": {"method": "r²SCAN+U", "program": "dft", "energy_above_hull_meV_per_atom": 2, "magnetic_order": "antiferromagnetic"}, "notes_on_the_results": {"notes": ["The zone's boundary is listed only where a wave doubles the cell. The softest mode there has 52% of its kinetic energy on Mn, 25% on F and 23% on V. Mn moves furthest.", "The spectrum has no gap wider than 6 cm⁻¹.", "The forces are those of its calculated antiferromagnetic order at 0 K.", "The remaining notes are on the crystal's structure and ground state.", "In rougher runs, whose k-points may differ, another magnetic order lies only 2.3 meV per Mn or V atom above the one that is given, and has a gap in r²SCAN+U that is about 0.3 eV narrower."]}, "run_times": {"this_property": ["r²SCAN+U single point, 92 runs (spin-polarised): from 12 s (12 atoms, 192 k-points) to 93 s (24 atoms, 96 k-points) on 16 vCPUs, summing to 58 min.", "PBEsol+U single point (12 atoms, 64 k-points, spin-polarised): 9 s on 4 vCPUs (AMD EPYC).", "PBEsol+U single point (12 atoms, 240 k-points, spin-polarised): 11 s on 16 vCPUs (AMD EPYC).", "PBEsol+U relaxation (12 atoms, 64 k-points, spin-polarised, 4 steps): 9 s on 16 vCPUs (Intel Xeon).", "PBEsol+U single point with band energies, 2 runs (12 atoms, 240 k-points, spin-polarised): 10 s (bands at 29 k-points) and 19 s (bands at 224 k-points) on 16 vCPUs (AMD EPYC).", "PBEsol+U DFPT permittivity and Born charges with their ground state (12 atoms, 90 k-points, further k-points of its own for the field's response, spin-polarised): 36 s on 16 vCPUs (AMD EPYC).", "phonopy, phonon spectrum and thermal properties from given force constants (12 atoms): 5 s on 4 vCPUs (AMD EPYC).", "phonopy, phonon density of states from given force constants (12 atoms): 3 s on 4 vCPUs (AMD EPYC).", "phonopy, phonon dispersion from given force constants (12 atoms): 2 s on 4 vCPUs (AMD EPYC).", "Together these used 16 vCPU-hours."]}}